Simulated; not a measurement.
{"formula": "SrPdSn2", "space_group": "Cmcm", "property": "Mössbauer parameters", "of": {"nucleus": "119Sn"}, "method": {"name": "r²SCAN", "program": "dft", "known_error": "In our tests its isomer shifts missed 27 measured ones by 0.12 mm/s on average, and its splittings were typically a quarter off, and too large for tin(II)."}, "notes": ["The parameters are for atoms at rest. Velocities are for the γ ray of 23.87 keV. The splitting has the sign of eQVzz, for the excited level's tabulated quadrupole moment Q of −132 mb (Stone, IAEA, INDC(NDS)-0833, 2021).", "The isomer shift is against CaSnO₃ or SnO₂, from the density at the nucleus by a straight line that is fitted to the measured shifts of 27 sites. How well it ranks similar crystals hasn't been tested.", "Spin–orbit coupling is left out, which can move the gradients at and beside Sn. In our tests it moved some heavy elements' by next to nothing, and Bi's in Bi₂Se₃ by over half."], "structure": {"cell": {"a": 4.444, "b": 12.043, "c": 7.619}, "sites": [["Sr", "4c", 0, 0.061, 0.25], ["Pd", "4c", 0, 0.79, 0.25], ["Sn", "8f", 0, 0.3454, 0.05]], "relaxed_in": "r²SCAN", "starting_structure": "a calculated one from the Alexandria database"}, "values": {"sites": {"Sn": {"isomer_shift_mm_per_s": 2.12, "quadrupole_splitting_mm_per_s": -0.97, "Vzz_1e21_V_per_m2": 11.4, "asymmetry": 0.37, "Vzz_axis": "at 82° to its shortest bond (to Pd)"}}}, "ground_state": {"method": "r²SCAN", "program": "dft", "energy_above_hull_meV_per_atom": 9, "magnetic_order": "none"}, "notes_on_the_results": {"notes": ["By Löwdin's projections, Sn's valence shell holds 1.41 s and 2.71 p electrons, of which the p orbital along the axis of Vzz holds 0.83 electrons, and the two across it 0.94 each on average. These counts move charge from anions to cations, so they compare only between sites with like neighbours, and to about 0.03 electron. In our tests an imbalance of under 0.2 electron followed the gradient poorly. In a few test crystals an s electron was worth about +3.6 mm/s of shift, and a p electron −0.4.", "The remaining notes are on the crystal's structure and ground state.", "The crystal lies 9 meV per atom above another structure of this formula, one built by analogy with a form of SrNiSn₂, in space group Cmcm too but with its atoms arranged differently."]}, "run_times": {"this_property": ["r²SCAN single point with electric field gradients, 2 runs (8 atoms): 13 s (960 k-points) and 26 s (2,100 k-points) on 16 vCPUs (AMD EPYC).", "r²SCAN single point (8 atoms, 480 k-points): 46 s on 4 vCPUs (AMD EPYC).", "Together these used 13 vCPU-minutes."]}}